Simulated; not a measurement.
{"formula": "C16H14N2O2", "space_group": "P-1", "property": "relaxed structure and formation energy", "method": {"name": "r²SCAN+rVV10", "program": "dft", "known_error": "On molecular and organic crystals with hydrogen in our tests, none with a Hubbard U, it put 14 formation energies 0.1 eV per atom below their measured enthalpies, and made volumes 5% too small, on average. Its competing phases and elements may have used any of our builds. Put on one zero, their energies agreed within 0.13 meV per atom in nine of ten, but about one magnetic run in fifty ended in another state."}, "notes": ["The hull is built from a list of measured and predicted phases of these elements, in the same method. Most of those were relaxed by a learned potential and then loosely by DFT, which in a few left the potential's cell as it was.", "The formation energy leaves out zero-point energy, which matters with so much hydrogen.", "The cohesive energy is relative to free atoms, and not to free molecules.", "An organic compound can lie far above the hull and still keep, since its bonds change only over high barriers.", "The groups are judged by their atoms' distances, and leave out bonds to metals.", "A label such as C1 counts that element's sites, in the structure's order.", "The formation energy is relative to graphite, H₂ molecules, O₂ molecules and N₂ molecules.", "Our list of phases has no other structure of this formula, so none was compared.", "In a crystal of molecules, the gap in r²SCAN+rVV10 was typically 35 to 45% narrower than by G₀W₀ in our tests."], "values": {"formation_energy_eV_per_atom": -0.103, "energy_above_hull_meV_per_atom": 213, "cohesive_energy_eV_per_atom": 5.14, "band_gap_eV": 2.14, "gap_is_direct": false, "least_direct_gap_eV": 2.17, "density_g_per_cm3": 1.45, "volume_Å3_per_atom": 8.95, "magnetic_order": "none", "covalent_groups_of_non_metals_per_formula_unit": {"C16H14N2O2": 1}, "dimensions_of_bonding": 0, "is_polar": false, "nearest_neighbours_Å": {"H–O": 1.01, "C–H": 1.08, "C–N": 1.29, "C–O": 1.34, "C–C": 1.38}, "neighbours": {"C1, C3, C5, C8, C9, C10, C13 and C15": "1 H at 1.08 Å and 2 C at 1.38 to 1.40 Å (C–C–C 119 to 122°)", "C2 and C4": "1 O at 1.34 Å and 2 C at 1.40 to 1.42 Å", "C6 and C16": "2 H at 1.09 to 1.10 Å (108° apart), 1 N at 1.45 Å and 1 C at 1.51 Å (N–C–C 108 to 109°)", "C7 and C14": "3 C at 1.40 to 1.46 Å", "C11 and C12": "1 N at 1.29 Å and 2 C at 1.46 to 1.51 Å", "H1 and H3": "1 O at 1.01 to 1.02 Å, facing 1 N at 1.59 to 1.62 Å (O–H···N 150°)", "H2, H4, H5, H6, H7, H8, H9, H10, H11, H12, H13 and H14": "1 C at 1.08 to 1.10 Å", "O1 and O2": "1 H at 1.01 to 1.02 Å and 1 C at 1.34 Å", "N1 and N2": "2 C (1 at 1.29 and 1 at 1.45 Å) (117 to 118° apart)"}, "lowest_mixture_of_other_formulas": [{"formula": "C", "share_of_atoms": 0.441}, {"formula": "NH3·H2O", "space_group": "Pbca", "share_of_atoms": 0.412, "formation_energy_eV_per_atom": -0.675}, {"formula": "CH4", "space_group": "I-43m", "share_of_atoms": 0.147, "formation_energy_eV_per_atom": -0.258, "structure_is_from": "the Materials Project"}], "energy_above_that_mixture_meV_per_atom": 213}, "structure": {"cell": {"a": 5.661, "b": 8.5, "c": 13.408, "alpha": 103.26, "beta": 96.96, "gamma": 100.4}, "sites": [["C", "2i", 0.0159, 0.2821, 0.1038], ["C", "2i", 0.1075, 0.2798, 0.205], ["C", "2i", 0.1309, 0.2232, 0.0222], ["C", "2i", 0.2287, 0.1493, 0.7033], ["C", "2i", 0.2401, 0.3095, 0.7632], ["C", "2i", 0.2817, 0.7055, 0.4928], ["C", "2i", 0.3103, 0.2068, 0.2227], ["C", "2i", 0.3402, 0.1614, 0.0394], ["C", "2i", 0.3521, 0.6781, 0.1534], ["C", "2i", 0.3627, 0.837, 0.2112], ["C", "2i", 0.4003, 0.1971, 0.3273], ["C", "2i", 0.4212, 0.9078, 0.6515], ["C", "2i", 0.4262, 0.1527, 0.1384], ["C", "2i", 0.4283, 0.0718, 0.7175], ["C", "2i", 0.4476, 0.3944, 0.8341], ["C", "2i", 0.4498, 0.2891, 0.5087], ["H", "2i", 0.0727, 0.9713, 0.5888], ["H", "2i", 0.0613, 0.228, 0.9443], ["H", "2i", 0.1046, 0.3423, 0.3486], ["H", "2i", 0.0872, 0.3671, 0.7502], ["H", "2i", 0.1431, 0.6658, 0.9083], ["H", "2i", 0.1844, 0.7045, 0.4173], ["H", "2i", 0.1883, 0.6088, 0.0996], ["H", "2i", 0.197, 0.5936, 0.5143], ["H", "2i", 0.2059, 0.8922, 0.2036], ["H", "2i", 0.3676, 0.1763, 0.5294], ["H", "2i", 0.436, 0.1227, 0.9761], ["H", "2i", 0.4103, 0.8936, 0.8477], ["H", "2i", 0.4204, 0.3951, 0.5655], ["H", "2i", 0.4571, 0.5196, 0.8789], ["O", "2i", -0.0001, 0.6529, 0.7172], ["O", "2i", 0.0299, 0.0743, 0.6318], ["N", "2i", 0.2591, 0.8527, 0.5679], ["N", "2i", 0.3328, 0.2877, 0.4056]], "relaxed_in": "r²SCAN+rVV10", "before_relaxation": {"source": "a measured one from the Crystallography Open Database", "space_group": "P-1", "cell": {"a": 5.86, "b": 8.494, "c": 13.451, "alpha": 101.72, "beta": 98.01, "gamma": 99.56}, "sites": [["C", "2i", 0.0182, 0.2742, 0.098], ["C", "2i", 0.1075, 0.2705, 0.199], ["C", "2i", 0.1325, 0.2212, 0.0188], ["C", "2i", 0.2328, 0.1508, 0.7042], ["C", "2i", 0.2455, 0.3092, 0.7617], ["C", "2i", 0.284, 0.7096, 0.4968], ["C", "2i", 0.31, 0.2034, 0.2197], ["C", "2i", 0.34, 0.1634, 0.0383], ["C", "2i", 0.3539, 0.6785, 0.1616], ["C", "2i", 0.3656, 0.836, 0.2168], ["C", "2i", 0.402, 0.1951, 0.3255], ["C", "2i", 0.4206, 0.9099, 0.6517], ["C", "2i", 0.4248, 0.1544, 0.1375], ["C", "2i", 0.4282, 0.0737, 0.7161], ["C", "2i", 0.45, 0.3937, 0.8284], ["C", "2i", 0.4583, 0.2857, 0.5053], ["H", "2i", 0.0534, 0.9919, 0.5981], ["H", "2i", 0.0699, 0.224, 0.9503], ["H", "2i", 0.0752, 0.3379, 0.3323], ["H", "2i", 0.1126, 0.3593, 0.7551], ["H", "2i", 0.1225, 0.6863, 0.9162], ["H", "2i", 0.1993, 0.706, 0.427], ["H", "2i", 0.2125, 0.6193, 0.1168], ["H", "2i", 0.2147, 0.6104, 0.5184], ["H", "2i", 0.2312, 0.8844, 0.2093], ["H", "2i", 0.3892, 0.1861, 0.5268], ["H", "2i", 0.4218, 0.1305, 0.9839], ["H", "2i", 0.4349, 0.8861, 0.8495], ["H", "2i", 0.4389, 0.383, 0.5556], ["H", "2i", 0.4569, 0.5015, 0.8675], ["O", "2i", 0.0051, 0.6674, 0.7255], ["O", "2i", 0.0316, 0.0768, 0.6369], ["N", "2i", 0.2615, 0.8572, 0.5698], ["N", "2i", 0.3377, 0.2842, 0.4018]]}}, "measured": ["Measured at 110 K: a = 5.860 Å, b = 8.494 Å, c = 13.451 Å, α = 101.72°, β = 98.01° and γ = 99.56° (Journal of Organic Chemistry, 2004; COD 4020784). The relaxed volume is 4.3% smaller. In the measured cell, the relaxed fractional coordinates put every atom but H within 0.15 Å of its measured place, and every H within 0.26 Å. A measured place of H is often rough, above all where it was found with X-rays, which hardly see H and put it too near the atom that it is bonded to."], "notes_on_the_results": {"notes": ["DFT reaches this structure both by itself and after a learned potential has taken the relaxation's first steps. No distortion of lower symmetry was looked for, except any that an order of spins or orbitals brings, so the crystal may be unstable against one.", "The strongest bonds, judged by their lengths, form separate C₁₆H₁₄O₂N₂ groups, and the shortest contact between those is H–H at 2.25 Å. Between atoms other than H it is O–N at 3.21 Å.", "No moments survive from a start with parallel spins.", "The band gap is indirect, from a point near k = (0.43, 0.17, 0.05) to the zone-boundary point k = (0.5, 0, −0.5). At their nearest, the two edges' k-points lie 0.24 Å⁻¹ apart. The least direct gap lies at a point near k = (−0.51, 0.06, 0.34). Here k is in the reciprocal axes of the conventional cell."]}, "run_times": {"relaxation_and_ground_state": ["The learned potential PET-MAD, first guess at the structure, which DFT may not use (68 atoms): 63 s on 4 vCPUs (AMD EPYC).", "r²SCAN+rVV10 single point, 2 runs (68 atoms, 16 k-points, spin-polarised): 20 to 24 s each on 16 vCPUs (Intel Xeon).", "r²SCAN+rVV10 relaxation, 4 runs (68 atoms): from 12 s (12 k-points, 11 steps) to 71 s (16 k-points, 16 steps) on 16 vCPUs, summing to 2.2 min.", "r²SCAN+rVV10 single point with band energies, 3 runs (68 atoms, 16 k-points): from 13 s (bands at 82 k-points) to 38 s (bands at 61 k-points) on 16 vCPUs, summing to 74 s.", "Together these used 71 vCPU-minutes."]}}